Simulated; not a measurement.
{"formula": "ZnSO4·H2O", "space_group": "C2/c", "property": "spin–orbit splittings at the band edges", "method": {"name": "r²SCAN with spin–orbit coupling", "program": "dft", "known_error": "In our tests on 11 semiconductors with no atom heavier than tellurium, r²SCAN's split-off energies were typically 5% under the measured ones (in Carrier and Wei, arXiv:cond-mat/0403409), while its gaps are usually too narrow, and its spin splittings have had only one test against measurement (Sakano et al., arXiv:1205.3005)."}, "notes": ["The bands, and so the gap, were made self-consistent with spin–orbit coupling, with no atom moved.", "The crystal has an inversion, which with time reversal keeps every level twofold, so no band's spins are split.", "The remaining notes are on the crystal's structure and ground state.", "The gap in r²SCAN is typically 20 to 30% too narrow, by our tests."], "values": {"r²SCAN_gap_without_the_coupling_eV": 5.25, "r²SCAN_gap_with_the_coupling_eV": 5.24, "valence_top_at": "Γ", "conduction_bottom_at": "Γ", "valence_spin_splitting_meV": 0, "valence_spin_splitting_coefficient_α_eV_Å": 0, "conduction_spin_splitting_meV": 0, "conduction_spin_splitting_coefficient_α_eV_Å": 0}, "structure": {"cell": {"a": 6.822, "b": 7.713, "c": 7.497, "beta": 116.1}, "sites": [["Zn", "4c", 0.25, 0.25, 0], ["H", "8f", 0.0878, 0.0415, 0.7056], ["S", "4e", 0, 0.4103, 0.25], ["O", "4e", 0, 0.8837, 0.25], ["O", "8f", 0.0179, 0.3016, 0.0968], ["O", "8f", 0.1975, 0.4771, 0.8408]], "relaxed_in": "r²SCAN", "starting_structure": "a measured one from the Crystallography Open Database"}, "ground_state": {"method": "r²SCAN", "program": "dft", "energy_above_hull_meV_per_atom": 0, "magnetic_order": "none"}, "notes_on_the_results": {"notes": ["Without the coupling, neither edge is a threefold level that lies clear of the other bands, so no split-off energy is given."]}, "run_times": {"this_property": ["r²SCAN+SOC single point with band energies (18 atoms, 63 k-points, with a search for the band edges over many further k-points): 11 s on 16 vCPUs (AMD EPYC)."]}}